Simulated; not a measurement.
{"formula": "SnGe2O6", "space_group": "C2/c", "property": "Mössbauer parameters", "of": {"nucleus": "119Sn"}, "method": {"name": "r²SCAN", "program": "dft", "known_error": "In our tests its isomer shifts missed 27 measured ones by 0.12 mm/s on average, and its splittings were typically a quarter off, and too large for tin(II)."}, "notes": ["The parameters are for atoms at rest. Velocities are for the γ ray of 23.87 keV. The splitting has the sign of eQVzz, for the excited level's tabulated quadrupole moment Q of −132 mb (Stone, IAEA, INDC(NDS)-0833, 2021).", "The isomer shift is against CaSnO₃ or SnO₂, from the density at the nucleus by a straight line that is fitted to the measured shifts of 27 sites. How well it ranks similar crystals hasn't been tested.", "Spin–orbit coupling is left out, which can move the gradients at and beside Sn. In our tests it moved some heavy elements' by next to nothing, and Bi's in Bi₂Se₃ by over half.", "The remaining notes are on the crystal's structure and ground state.", "The gap in r²SCAN is typically 20 to 30% too narrow, by our tests."], "structure": {"cell": {"a": 9.994, "b": 9.06, "c": 5.605, "beta": 109.53}, "sites": [["Sn", "4e", 0, 0.1014, 0.25], ["Ge", "8f", 0.1979, 0.4127, 0.2429], ["O", "8f", 0.1125, 0.07, 0.6367], ["O", "8f", 0.1306, 0.4908, 0.4617], ["O", "8f", 0.1507, 0.2291, 0.2036]], "relaxed_in": "r²SCAN", "starting_structure": "a calculated one from the Materials Project"}, "values": {"sites": {"Sn": {"isomer_shift_mm_per_s": 0.02, "quadrupole_splitting_mm_per_s": 0.55, "Vzz_1e21_V_per_m2": -6.34, "asymmetry": 0.54, "Vzz_axis": "at 36° to its shortest bond (to O)"}}}, "ground_state": {"method": "r²SCAN", "program": "dft", "energy_above_hull_meV_per_atom": 78, "magnetic_order": "none"}, "notes_on_the_results": {"notes": ["By Löwdin's projections, Sn's valence shell holds 0.80 s and 1.40 p electrons, of which the p orbital along the axis of Vzz holds 0.48 electrons, and the two across it 0.46 each on average. These counts move charge from anions to cations, so they compare only between sites with like neighbours, and to about 0.03 electron. In our tests an imbalance of under 0.2 electron followed the gradient poorly. In a few test crystals an s electron was worth about +3.6 mm/s of shift, and a p electron −0.4."]}, "run_times": {"this_property": ["r²SCAN single point with electric field gradients (18 atoms, 168 k-points): 7 s on 16 vCPUs (AMD EPYC).", "r²SCAN single point (18 atoms, 168 k-points): 9 s on 16 vCPUs (AMD EPYC).", "Together these used 4.3 vCPU-minutes."]}}